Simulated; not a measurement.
{"formula": "Li6Mn5Fe(BO3)6", "space_group": "Pm", "property": "Bader charges", "method": {"name": "r²SCAN+U (U = 1.7 eV on Mn and 2.5 eV on Fe), with Bader's analysis of the density", "program": "our DFT code", "known_error": "In our tests on over 100 crystals, our DFT code's and VASP's mean charges of an element differed by 0.01 e in the median, and by about 0.3 e at most, in perchlorates, where our DFT code's match a calculation with all the electrons."}, "notes": ["A Bader charge is not an oxidation state: in a salt it's usually smaller, and in an alloy it also counts how the atoms share the space.", "Our own script averages the atoms' charges, and gives any maximum of the density on a bond between two like atoms of a non-metal or metalloid to those atoms.", "The remaining notes are on the crystal's structure and ground state.", "In our tests on oxides, the gap in r²SCAN with a U missed measured ones by 0.5 eV on average, and was about as often too wide as too narrow.", "r²SCAN+U can choose the wrong magnetic order, or give one to a crystal that really has none."], "caution": "The crystal's structure or ground state is in some doubt; see the notes after the results.", "structure": {"cell": {"a": 8.134, "b": 6.262, "c": 8.162, "beta": 119.93}, "sites": [["Li", "2c", 0, 0.2516, 0], ["Li", "2c", 0.2663, 0.2533, 0.6853], ["Li", "2c", 0.5827, 0.251, 0.2666], ["Mn", "1a", 0.2953, 0, 0.3551], ["Mn", "1a", 0.6431, 0, 0.9731], ["Mn", "1a", 0.9158, 0, 0.6264], ["Mn", "1b", 0.2953, 0.5, 0.3565], ["Mn", "1b", 0.6438, 0.5, 0.9736], ["Fe", "1b", 0.9016, 0.5, 0.6154], ["B", "1a", 0.2847, 0, 0.9852], ["B", "1b", 0.2784, 0.5, 0.9823], ["B", "2c", 0.6188, 0.251, 0.6511], ["B", "2c", 0.9512, 0.251, 0.3194], ["O", "1a", 0.1668, 0, 0.062], ["O", "1a", 0.2086, 0, 0.7913], ["O", "1a", 0.4795, 0, 0.1028], ["O", "1b", 0.1663, 0.5, 0.0654], ["O", "1b", 0.1966, 0.5, 0.7878], ["O", "1b", 0.4744, 0.5, 0.0964], ["O", "2c", 0.1461, 0.2495, 0.409], ["O", "2c", 0.5077, 0.2507, 0.4567], ["O", "2c", 0.5351, 0.2504, 0.7623], ["O", "2c", 0.8144, 0.2518, 0.7342], ["O", "2c", 0.8455, 0.25, 0.1249], ["O", "2c", 0.861, 0.2523, 0.4246]], "relaxed_in": "r²SCAN+U (U = 1.7 eV on Mn and 2.5 eV on Fe)", "starting_structure": "a calculated one from the Materials Project"}, "values": {"mean_charges_e": {"Li": 0.9, "Mn": 1.53, "Fe": 1.47, "B": 2.4, "O": -1.61}, "mean_basin_volumes_Å3": {"Li": 3.0, "Mn": 10.9, "Fe": 10.7, "B": 1.6, "O": 14.9}}, "ground_state": {"method": "r²SCAN+U", "program": "our DFT code", "energy_above_hull_meV_per_atom": 2, "magnetic_order": "antiferromagnetic"}, "notes_on_the_results": {"notes": ["The remaining notes are on the crystal's structure and ground state.", "The lowest calculated mixture of competing phases rests on the fitted energy of Fe, with which that metal's compounds are usually off by 0.1 eV for each of its atoms, and seldom by over 0.3. Alloys and other metal-rich compounds of Fe are left out in r²SCAN+U, and one of them might lower the mixture."]}, "run_times": {"this_property": ["Our DFT code, r²SCAN+U single point with Bader charges (72 atoms, 72 k-points, spin-polarised): 13 min on 16 vCPUs (Intel Xeon)."]}}